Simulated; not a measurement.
{"formula": "Ga2SnTe", "space_group": "I-42d", "property": "refractive index and optical absorption", "method": {"name": "r²SCAN+rVV10 by independent particles, moved to HSE06's gap, without excitons, local fields, phonons or spin–orbit coupling", "program": "dft", "known_error": "In our tests on 54 crystals with direct gaps over 1.2 eV, it missed the refractive index measured below the gap by 3% on average, while Abbe numbers were about a quarter too high, and absorption near the edge was often only half the measured."}, "notes": ["The remaining notes are on the crystal's structure and ground state.", "The ground state's two gaps alone don't show whether spin–orbit coupling has inverted the bands.", "With spin–orbit coupling a gap in r²SCAN+rVV10 is usually too narrow, unless the bands are inverted, so it needn't be nearer the real one than the gap without."], "caution": "Some of these results are doubtful; see the notes after them.", "values": {"refractive_index_at_long_wavelengths": 3.82, "electronic_permittivity": 14.6, "refractive_index_at_589_nm": 4.39, "refractive_index_at_589_nm_by_polarisation": {"across c": 4.48, "along c": 4.22}, "birefringence_at_long_wavelengths": 0.071, "birefringence_at_589_nm": 0.252, "abbe_number": null, "onset_of_direct_absorption_at_1_per_μm_eV": 0.81, "onset_above_band_gap_eV": 0.11, "onset_of_direct_absorption_at_10_per_μm_eV": 1.69, "direct_absorption_at_589_nm_per_μm": 43, "efficiency_of_an_ideal_solar_cell_0.5_μm_thick_by_direct_absorption_percent": 21.0}, "structure": {"cell": {"a": 6.162, "c": 12.424}, "sites": [["Ga", "8d", 0.2318, 0.25, 0.125], ["Sn", "4a", 0, 0, 0], ["Te", "4b", 0, 0, 0.5]], "relaxed_in": "r²SCAN+rVV10", "starting_structure": "a calculated one from the Alexandria database"}, "ground_state": {"method": "r²SCAN+rVV10", "program": "dft", "energy_above_hull_meV_per_atom": 41, "magnetic_order": "none"}, "notes_on_the_results": {"notes": ["Every transition is moved up by 0.32 eV, which makes the least direct gap 0.70 eV, as in HSE06. That is also its band gap.", "The transition across r²SCAN+rVV10's least direct gap, at Γ, is allowed: its Kane energy 2|p|²/m is 5.2 eV, as a mean over polarisations (0.00 across c and 16 along c). Another strong transition lies only 0.05 eV higher, and isn't counted.", "The polarisations' onsets lie close together: their spread, from where one reaches 1 per μm to where all do, is 0.05 eV.", "Up to 8 eV, the mean ε₂, smoothed, has peaks of 18 at 2.1 eV and 18 at 4.0 eV.", "Light of 589 nm lies above the direct gap, so the index there is the real part of a complex one, which we haven't tested and which can change fast with the wavelength. The mean index doesn't rise from 656 nm to 486, where it is 5.39 and 3.76, so it has no Abbe number.", "Sunlight (AM1.5G) offers 60.7 mA/cm² above the band gap of 0.70 eV, of which a film 500 nm thick on a mirror, with no reflection at its front, absorbs 54.1. With only the radiative loss of a perfect absorber with that gap, a film's efficiency would be 21.0%.", "Spin–orbit coupling, which is left out, narrows the least direct gap by 0.20 eV, and may move the onsets by as much.", "The onsets share the error of HSE06's gap. In our tests on 27 semiconductors to which it gave under 1 eV, HSE06 missed the measured gap by 0.2 eV on average.", "The remaining notes are on the crystal's structure and ground state.", "In r²SCAN+rVV10, a gap as narrow as this crystal's is often half the real one, or less."]}, "run_times": {"this_property": ["HSE06 single point with band energies (8 atoms, 75 k-points, bands at 2 k-points): 70 s on 16 vCPUs (Intel Xeon).", "r²SCAN+rVV10 single point with independent-particle optics, 2 runs (8 atoms, 147 k-points): 21 s (1 k-point for the optics, 11 empty bands) and 2.6 min (42 empty bands) on 4 vCPUs (AMD EPYC).", "Together these used 31 vCPU-minutes."]}}